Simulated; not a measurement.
{"formula": "W3As4", "space_group": "C2/m", "property": "orbital make-up of the electronic states", "method": {"name": "r²SCAN, with Löwdin's projections of the states", "program": "our DFT code", "known_error": "In our tests on 61 crystals, our DFT code and VASP agreed within 0.05 eV on a centre and 1 point on a share nine times in ten, but another choice of orbitals often changes a share by 10 to 60% of itself, and typically moves a centre by 0.1 eV, or by 0.3 for an early metal's d and 0.7 for a metal's p."}, "notes": ["Our DFT code projects the states on free atoms' orbitals, made orthogonal by Löwdin's method, and our own script averages over energy, so counts and shares are approximate.", "A shell's centre is the mean energy of the middle 80% of its filled states, over all its element's atoms, and its marks are the means around their 10% and 90% points. Its count includes its share of the bonds, so a formally empty shell has one too.", "Energies are from the Fermi level, and states are counted down to −17 eV. A shell may have gaps between its marks, so its centre is a mean and needn't be a level. Weight in a distant band can pull a mark far out, and the centre too.", "Densities of states are of both spins, and are converged to about 5%, except beside narrow peaks and in dips. Those at the Fermi level are averaged over about 0.1 eV, so beside a steep edge they take in its tail.", "The rest of the states lies in shells that aren't named, such as most elements' outer s, or in no orbital, as between the atoms. Most metals' empty p shells aren't projected on, so their neighbours' counts and shares take in part of that weight.", "These states are calculated without spin–orbit coupling, which would split W 5d.", "The remaining notes are on the crystal's structure and ground state.", "The magnetic orders were compared without spin–orbit coupling, which is strong on W, and can change which is lowest."], "caution": "The crystal's structure or ground state is in some doubt; see the notes after the results.", "values": {"filled_shells": {"W 5d": {"electrons_per_atom": 5.1, "centre_eV": -2.79, "lower_mark_eV": -7.2, "upper_mark_eV": -0.6}, "As 4s": {"electrons_per_atom": 1.6, "centre_eV": -11.39, "lower_mark_eV": -13.0, "upper_mark_eV": -6.2}, "As 4p": {"electrons_per_atom": 3.5, "centre_eV": -3.78, "lower_mark_eV": -6.7, "upper_mark_eV": -1.4}}, "states_at_the_fermi_level_per_eV_per_atom": 0.45, "mean_states_per_eV_per_atom_in_ranges_from_the_fermi_level": {"−1.5 to 0 eV": 0.55, "−0.3 to 0 eV": 0.46, "0 to 0.3 eV": 0.43, "0 to 1.5 eV": 0.45}, "shares_at_the_fermi_level_percent": {"W 5d": 74, "As 4p": 19, "As 4s": 3, "the rest": 4}, "states_at_the_fermi_level_per_eV_per_atom_of_its_element": {"W 5d": 0.77, "As 4s": 0.02, "As 4p": 0.15}}, "structure": {"cell": {"a": 13.143, "b": 3.226, "c": 6.385, "beta": 115.11}, "sites": [["W", "2a", 0, 0, 0], ["W", "4i", 0.2568, 0, 0.3253], ["As", "4i", 0.0909, 0, 0.4422], ["As", "4i", 0.356, 0, 0.036]], "relaxed_in": "r²SCAN", "starting_structure": "a calculated one from the Open Quantum Materials Database"}, "ground_state": {"method": "r²SCAN", "program": "our DFT code", "energy_above_hull_meV_per_atom": 78, "magnetic_order": "antiferromagnetic"}, "notes_on_the_results": {"notes": ["Within 1.5 eV of the Fermi level the density of states, per eV and atom and averaged over about 0.1 eV, is highest (0.71) at −1.40 eV. Within 1.5 eV of the Fermi level it is lowest (0.35) at +0.40 eV.", "The remaining notes are on the crystal's structure and ground state.", "Only some starts reach its moments, and DFT often gives such a metal moments that the real one lacks, so this one's may not be real."]}, "run_times": {"this_property": ["Our DFT code, r²SCAN single point with density of states (28 atoms, 120 k-points, 660-point k-mesh for the density of states, spin-polarised): 6.7 min on 16 vCPUs (AMD EPYC)."]}}